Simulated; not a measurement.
{"formula": "Ba3WO6", "space_group": "Fm-3m", "property": "point defect", "of": {"defect": "Ba vacancy", "site_is_one_of": [["Ba", "4a", 0, 0, 0], ["Ba", "8c", 0.25, 0.25, 0.25]]}, "method": {"name": "r²SCAN supercell at one k-point, searched from several starting structures in PBEsol, corrected for its size, and set against HSE06's band edges", "program": "VASP 6.6.1, with our DFT code for the band edges and the permittivity, and pydefect 0.10.1 for the correction", "known_error": "This sort of defect wasn't checked systematically, but donors' levels deeper than 0.1 eV were 0.4 eV from measured ones on average, and anion vacancies' 0.6 eV; formation energies were 0.5 eV off for Schottky and Frenkel pairs, nearly all in halides, and a like calculation of neutral oxygen vacancies was 0.8 eV off."}, "notes": ["The remaining notes are on the crystal's structure and ground state.", "A real form can lie above another if it is made at high pressure or temperature. DFT can also misrank two forms, as r²SCAN puts rutile above anatase, and hcp Co above bcc.", "In a wide-gap oxide of Ti, V, Nb, Ta, Mo or W, the gap in r²SCAN is typically 0 to 15% below the measured edge of absorption, by our tests."], "caution": "Some of these results are doubtful; see the notes after them.", "structure": {"cell": {"a": 8.852}, "sites": [["Ba", "4a", 0, 0, 0], ["Ba", "8c", 0.25, 0.25, 0.25], ["W", "4b", 0.5, 0.5, 0.5], ["O", "24e", 0.2831, 0, 0]], "relaxed_in": "r²SCAN", "starting_structure": "a calculated one from the Materials Project"}, "values": {"stable_charges": null, "transition_levels": null, "formation_energy_with_fermi_level_at_valence_band_top_eV": null, "formation_energy_with_fermi_level_in_mid_gap_eV": null}, "ground_state": {"method": "r²SCAN", "program": "our DFT code", "energy_above_hull_meV_per_atom": 106, "magnetic_order": "none"}, "notes_on_the_results": {"notes": ["By its imaginary polar vibration the perfect crystal would distort at 0 K, and these numbers are for the undistorted form.", "Charges from +2 to −2 were calculated, in a supercell of 60 atoms whose images lie 10.8 Å apart. There, at one mean-value k-point, away from Γ, VASP relaxed twelve defect structures with PBEsol, and then, with r²SCAN, the best at each charge that the defect held. A relaxation stops, often at its first step in the second functional, once it is predicted to gain under 4 meV more in the first or 8 meV in the second, and that gain is counted. One that runs out of steps may have up to 50 meV left. The size correction (after Kumagai and Oba) uses a static permittivity taken as over 200. In our DFT code's perturbation theory with r²SCAN a polar vibration is imaginary, at 68i cm⁻¹, so the crystal has no static permittivity of its own, and that vibration is taken as real and very soft.", "The band edges are HSE06's, by our DFT code, 4.1 eV apart. Aligned by the mean electrostatic potential, HSE06's valence-band top lies 0.69 eV below r²SCAN's, and its conduction-band bottom 0.35 eV above r²SCAN's, whose gap is 3.03 eV with the supercell's settings. These values leave out spin–orbit coupling, which hardly changes the ground state's gap. Unless it is said below, a deep level stays put while those edges move, so its depth changes by that edge's shift.", "The defect's levels aren't settled, since at a charge of 0 and −2 the whole cell rearranged. Started from the same rearrangement, the perfect supercell falls by 1.17 eV in PBEsol, so at the search's rough settings the crystal itself isn't stable.", "These further numbers aren't settled. States at a charge of 0 and −2 aren't counted, since the whole cell rearranged. If they are counted, then by r²SCAN's own states, at 0 and −2, (0/−2) lies 1.58 eV above the valence-band top. A rearranged cell's energy may include the 1.17 eV that the perfect supercell gains too. The formation energy in mid-gap is then −4.68 eV, under the conditions of growth that favour the defect most.", "The remaining notes are on the crystal's structure and ground state.", "The crystal lies 106 meV per atom above another structure of this formula, one built by analogy with a form of Sr₃WO₆, in space group P1."]}, "run_times": {"this_property": ["Our DFT code, HSE06 single point with band energies (10 atoms, 3×3×3 k-mesh, bands at 2 k-points): 18 s on 16 vCPUs (AMD EPYC).", "Our DFT code, r²SCAN single point with band energies (10 atoms, 5×5×5 k-mesh, bands at 4 k-points): 5 s on 4 vCPUs (AMD EPYC).", "Our DFT code, r²SCAN DFPT Γ-point phonons, permittivity and Born charges with their ground state (10 atoms, 4×4×4 k-mesh, further k-points of its own for the field's response): 34 s on 4 vCPUs (AMD EPYC).", "pydefect, finite-size charge corrections, 7 runs: 2 to 3 s each on 4 vCPUs (AMD EPYC), summing to 15 s.", "Its runs, timed or not, include those on the perfect crystal, and any on an element, but not those behind its hull of competing phases."]}}